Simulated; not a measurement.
{"formula": "Zn2Ga3Sn", "space_group": "Cmcm", "property": "Bader charges", "method": {"name": "r²SCAN, with Bader's analysis of the density", "program": "our DFT code", "known_error": "In our tests on over 100 crystals, our DFT code's and VASP's mean charges of an element differed by 0.01 e in the median, and by about 0.3 e at most, in perchlorates, where our DFT code's match a calculation with all the electrons."}, "notes": ["A Bader charge is not an oxidation state: in a salt it's usually smaller, and in an alloy it also counts how the atoms share the space.", "Our own script averages the atoms' charges, and gives any maximum of the density on a bond between two like atoms of a non-metal or metalloid to those atoms.", "Electrons between the atoms, as in an electride, count as an atom's unless the density has a maximum there.", "The values leave out spin–orbit coupling.", "The remaining notes are on the crystal's structure and ground state.", "r²SCAN puts grey tin, the reference for Sn, about 0.1 eV per atom too far below white tin, the metal (against the real difference in Mehl et al., arXiv:2010.07168). So a metal's formation energy can be about 0.1 eV too high for each Sn atom, as our fit to measured intermetallics also finds, with a wide scatter. That changes its energy above the hull only where elemental Sn is a competing phase."], "values": {"mean_charges_e": {"Zn": 0.01, "Ga": -0.03, "Sn": 0.06}, "mean_basin_volumes_Å3": {"Zn": 15.5, "Ga": 18.4, "Sn": 24.7}}, "structure": {"cell": {"a": 9.251, "b": 8.968, "c": 5.35}, "sites": [["Zn", "8e", 0.2611, 0, 0], ["Ga", "4c", 0, 0.0233, 0.25], ["Ga", "8g", 0.15, 0.7426, 0.25], ["Sn", "4c", 0, 0.3405, 0.25]], "relaxed_in": "r²SCAN", "starting_structure": "a calculated one from the Alexandria database"}, "ground_state": {"method": "r²SCAN", "program": "our DFT code", "energy_above_hull_meV_per_atom": 126, "magnetic_order": "none"}, "run_times": {"this_property": ["Our DFT code, r²SCAN single point with Bader charges (12 atoms, 384 k-points): 30 s on 4 vCPUs (AMD EPYC)."]}}